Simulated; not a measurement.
{"formula": "EuSe", "space_group": "Pm-3m", "property": "Mössbauer parameters", "of": {"nucleus": "151Eu"}, "method": {"name": "r²SCAN+rVV10", "program": "dft", "known_error": "In our tests its isomer shifts missed 26 measured ones by 1.3 mm/s on average, of a range of 14."}, "notes": ["The parameters are for atoms at rest. Velocities are for the γ ray of 21.54 keV.", "The isomer shift is against EuF₃, from the density at the nucleus by a straight line that is fitted to the measured shifts of 26 sites. It spreads the shifts of Eu(II) about half as widely again as they are measured. For Eu(III) it has held only in oxides and a fluoride. Beside Cl and Br, r²SCAN left that ion partly divalent, and its shift 4 mm/s too low.", "In a metal, Eu that is really trivalent or of intermediate valence can come out too nearly divalent, with a shift that is several mm/s too low.", "The remaining notes are on the crystal's structure and ground state.", "r²SCAN can make the volume of a compound of divalent Eu 5% too small."], "caution": "The crystal's structure or ground state is in some doubt; see the notes after the results.", "structure": {"cell": {"a": 3.707}, "sites": [["Eu", "1a", 0, 0, 0], ["Se", "1b", 0.5, 0.5, 0.5]], "relaxed_in": "r²SCAN+rVV10", "starting_structure": "a calculated one from the Open Quantum Materials Database"}, "values": {"sites": {"Eu": {"isomer_shift_mm_per_s": -11.6, "quadrupole_coupling_mm_per_s": 0}}}, "ground_state": {"method": "r²SCAN+rVV10", "program": "dft", "energy_above_hull_meV_per_atom": 287, "magnetic_order": "ferromagnetic"}, "notes_on_the_results": {"notes": ["No hyperfine field is given, since in our tests at Eu and Gd its contact part was 3 to 8 times the whole measured field.", "The remaining notes are on the crystal's structure and ground state.", "The crystal lies 287 meV per atom above another structure of this formula, a measured one (COD 9008634) in space group Fm-3m.", "r²SCAN puts europium's filled 4f states too high, which often closes a gap, and then makes its magnetic order unreliable. In that functional the crystal's electrons nearly fill whole bands, so the real one may well be a semiconductor.", "r²SCAN+rVV10 can choose the wrong magnetic order in a metal."]}, "run_times": {"this_property": ["r²SCAN+rVV10 single point with electric field gradients (2 atoms, 18,522 k-points, spin-polarised): 16 s on 16 vCPUs (AMD EPYC).", "r²SCAN+rVV10 single point with electric field gradients (2 atoms, 8,788 k-points, spin-polarised): 28 s on 4 vCPUs (Intel Xeon).", "Together these used 6.1 vCPU-minutes."]}}